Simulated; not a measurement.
{"formula": "La2Ag15In2", "space_group": "R-3m", "property": "electric field gradients and quadrupole couplings", "method": {"name": "r²SCAN", "program": "dft", "known_error": "In our tests on 74 crystals, 83 quadrupole couplings of various elements lay typically 10% from the measured ones, and within 25% four times in five, though small ones can be far off."}, "notes": ["The gradients are for atoms at rest. Vzz is the tensor's principal value of largest size. A coupling is the size of eQVzz/h, for the isotope's tabulated quadrupole moment Q (Stone, IAEA, INDC(NDS)-0833, 2021). A site's number counts its element's sites in the structure's order.", "Spin–orbit coupling is left out, which can move the gradients at and beside In. In our tests it moved some heavy elements' by next to nothing, and Bi's in Bi₂Se₃ by over half."], "caution": "Some of these results are doubtful; see the notes after them.", "structure": {"cell": {"a": 9.691, "c": 14.216}, "sites": [["La", "6c", 0, 0, 0.346], ["Ag", "9d", 0.5, 0, 0.5], ["Ag", "18f", 0.3038, 0, 0], ["Ag", "18h", 0.1635, 0.8365, 0.4841], ["In", "6c", 0, 0, 0.1029]], "relaxed_in": "r²SCAN", "starting_structure": "a calculated one from the Alexandria database"}, "values": {"sites": {"La": {"Vzz_1e21_V_per_m2": null}, "Ag1": {"Vzz_1e21_V_per_m2": 3.09, "asymmetry": 0.78}, "Ag2": {"Vzz_1e21_V_per_m2": -6.17, "asymmetry": 0.51}, "Ag3": {"Vzz_1e21_V_per_m2": -5.79, "asymmetry": 0.56}, "In": {"Vzz_1e21_V_per_m2": -10.6, "asymmetry": 0.0, "Vzz_axis": "along c (towards a neighbouring In)", "isotope": "115In", "quadrupole_coupling_size_MHz": 198, "highest_NQR_line_MHz": 33.1}}}, "ground_state": {"method": "r²SCAN", "program": "dft", "energy_above_hull_meV_per_atom": 53, "magnetic_order": "none"}, "notes_on_the_results": {"notes": ["In 10²¹ V/m², Vzz comes out as −0.02 (asymmetry 0.00) at La. That isn't given as a value, since it changes much with the k-points.", "By Löwdin's projections, In's p orbital along the axis of Vzz holds 0.90 electrons, and the two across it 0.84 each on average. These counts move charge from anions to cations, so they compare only between sites with like neighbours, and to about 0.03 electron. In our tests an imbalance of under 0.2 electron followed the gradient poorly.", "At Ag1, Ag2 and Ag3, a coarser mesh of k-points may change the gradient by up to a quarter, or by 0.04 × 10²¹ V/m² where it is small."]}, "run_times": {"this_property": ["r²SCAN single point with electric field gradients, 2 runs (19 atoms): 18 s (256 k-points) and 53 s (9×9×9 k-mesh) on 16 vCPUs (Intel Xeon).", "r²SCAN single point (19 atoms, 256 k-points): 30 s on 16 vCPUs (Intel Xeon).", "Together these used 27 vCPU-minutes."]}}